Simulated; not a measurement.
{"formula": "RhGeO4", "space_group": "I4_1md", "property": "magnetic moments under pressure", "method": {"name": "r²SCAN, from cells of slightly less and more volume with the shape and atoms relaxed, at 0 K", "program": "dft", "known_error": "In our tests of r²SCAN on three strongly magnetic metals, the net moment's fall with pressure was within 12% of the measured one in two of them, but three times too small in YFe₂, and in 29 crystals whose d ln m/d ln V was 1 or more, another meta-GGA found no magnetic order in half, and typically differed by a factor of two in the rest."}, "notes": ["The remaining notes are on the crystal's structure and ground state.", "Without a U, r²SCAN can turn an insulating oxide or halide with moments into a metal.", "r²SCAN can give a metal moments that are too large, or that the real one lacks, and can choose the wrong order."], "caution": "The crystal's structure or ground state is in some doubt; see the notes after the results.", "values": {"log_moment_slope_with_log_volume": 0.09, "hydrostatic_bulk_modulus_GPa": 256}, "structure": {"cell": {"a": 6.287, "c": 5.997}, "sites": [["Rh", "4a", 0, 0, 0], ["Ge", "4a", 0, 0, 0.4975], ["O", "8b", 0, 0.3038, 0.513], ["O", "8b", 0, 0.3075, 0.9923]], "relaxed_in": "r²SCAN", "starting_structure": "a calculated one from the Alexandria database"}, "ground_state": {"method": "r²SCAN", "program": "dft", "energy_above_hull_meV_per_atom": 23, "magnetic_order": "ferromagnetic"}, "notes_on_the_results": {"notes": ["With 2% less and more volume (steps of 0.02 in ln V), and the shape and atoms relaxed, in the same magnetic order, the pressure changes by +5.39 and −4.87 GPa, which is a bulk modulus of 256 GPa. Each 1% of volume changes a by 0.39% and c by 0.22%.", "The integral of the spin density's size, which is 0.18 μB per atom, changes by −0.20% when squeezed and by +0.17% when stretched, so d ln m/d ln V is 0.09. The net moment doesn't change.", "The remaining notes are on the crystal's structure and ground state.", "The ground state leaves out spin–orbit coupling, which is strong on Rh, and can change or remove the moments, and with them the order and any gap."]}, "run_times": {"this_property": ["r²SCAN relaxation in a fixed cell, 5 runs (12 atoms, 9×9×9 k-mesh, spin-polarised): from 17 s (2 steps) to 29 s (4 steps) on 16 vCPUs (AMD EPYC), summing to 1.9 min."]}}